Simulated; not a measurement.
{"formula": "BaNbVO6", "space_group": "P3", "property": "piezoelectric response", "method": {"name": "r²SCAN, from the Berry phases and stresses of strained cells, the Born charges and the vibrations at Γ, at 0 K", "program": "dft", "known_error": "In our tests of r²SCAN on three crystals like wurtzite, d₃₃ was 2 to 20% from the measured one, and a soft crystal's coefficients, or those whose electrons' and atoms' parts largely cancel, can be much further off."}, "notes": ["The coefficients are the independent ones of one domain, in Voigt's notation, with x along a and y in the plane of a and b. e is for a held strain, and d for a free crystal. Both change sign in the inverted crystal.", "The remaining notes are on the crystal's structure and ground state.", "In our tests on thirteen oxides of pentavalent V, the gap in r²SCAN was from 13% narrower than the measured one to 30% wider, and more often wider."], "caution": "Some of these results are doubtful; see the notes after them.", "structure": {"cell": {"a": 5.203, "c": 5.691}, "sites": [["Ba", "1a", 0, 0, 0], ["Nb", "1b", "1/3", "2/3", 0.4543], ["V", "1c", "2/3", "1/3", 0.5493], ["O", "3d", 0.3961, 0.0156, 0.3083], ["O", "3d", 0.4084, 0.397, 0.6957]], "relaxed_in": "r²SCAN", "starting_structure": "a calculated one from the Alexandria database"}, "values": {"largest_longitudinal_e_C_per_m2": 0.56, "largest_longitudinal_d_pC_per_N": 9.3, "largest_shear_d_pC_per_N": 18.3, "size_of_hydrostatic_d_pC_per_N": 3.8, "largest_longitudinal_g_mV_m_per_N": 47.4, "largest_thickness_coupling_k2_percent": 1.4, "largest_shear_thickness_coupling_k2_percent": 2.6, "largest_clamped_film_e31f_C_per_m2": 0.69, "largest_harvesting_figure_GPa": 2.0, "e_C_per_m2": {"e11": -0.2, "e14": -0.11, "e15": 0.23, "e22": 0.3, "e31": 0.28, "e33": 0.32}, "d_pC_per_N": {"d11": -5.0, "d14": -10.5, "d15": 11.3, "d22": 4.5, "d31": 0.5, "d33": 2.8}, "elastic_constants_GPa": {"C11": 189, "C12": 91.4, "C13": 48.5, "C33": 97.3, "C44": 32.8, "C14": -5.8, "C15": 19.6}}, "ground_state": {"method": "r²SCAN", "program": "dft", "energy_above_hull_meV_per_atom": 58, "magnetic_order": "none"}, "notes_on_the_results": {"notes": ["The longitudinal e is largest in size along (x, y, z) = (0.17, 0.86, 0.47), at +0.56 C/m². Of that, −0.04 comes from the electrons with the atoms held, and +0.60 from the atoms' shifts, to which the vibration at 233 cm⁻¹ (75% O and 16% Nb, by kinetic energy) gives +0.36.", "A plate's most nearly longitudinal thickness vibration has a coupling k² of up to 1.4%, with the plate's normal along (x, y, z) = (0.22, 0.50, 0.84). Along it, the static permittivity with the cell held is 13.9, and the stiffness against stretching is 103 GPa. A shear thickness vibration's k² is up to 2.6%, with the normal along (x, y, z) = (−0.27, 0.82, 0.51). Its motion is along (x, y, z) = (0.88, 0.16, 0.44), with an e of 0.36 C/m² in size and a stiffness at zero field of 26.1 GPa. The static permittivity along that normal is 21.6.", "In a film that its substrate holds in the plane, the transverse coefficient e₃₁,f, which is the charge on its faces for a stretch in the plane, is up to 0.69 C/m² in size, with the film's normal along (x, y, z) = (0.30, 0.96, 0.00). With that normal, e₃₁,f is −0.69 C/m² for a stretch along (x, y, z) = (0.93, −0.29, −0.24), against −0.08 for one across that. Of the −0.69, +0.01 comes from the electrons with the atoms held, and −0.70 from the atoms' shifts, to which the vibration at 233 cm⁻¹ (75% O and 16% Nb, by kinetic energy) gives −0.55. The harvesting figure e₃₁,f²/ε is up to 2.0 GPa, with the normal along (x, y, z) = (0.30, 0.96, 0.00), where the film's relative permittivity is 26.5.", "In size, the largest longitudinal d is 9.3 pC/N, along (x, y, z) = (0.25, 0.88, 0.40). The largest voltage coefficient g of a plate with electrodes on its faces, which is d over the free crystal's permittivity, both along its normal, is 47.4 mV m/N, along (x, y, z) = (0.20, 0.72, 0.66). The largest shear coefficient of any cut is 18.3 pC/N in size, with the field along (x, y, z) = (−0.28, 0.94, 0.18), and the shear in a plane that contains the field. The hydrostatic coefficient, which is the polarisation that an equal pressure on all sides gives, is 3.8 pC/N in size. For a field along the polar axis, in whichever sense gives the larger result, the least of the three principal strain coefficients is 0.5 pC/N. That is no further from zero than its error of 0.8 pC/N, so its sign isn't settled."]}, "run_times": {"this_property": ["r²SCAN DFPT Γ-point phonons, permittivity and Born charges with their ground state (9 atoms, 81 k-points, further k-points of its own for the field's response): 29 s on 16 vCPUs (Intel Xeon).", "r²SCAN single point with Berry-phase polarisation, 5 runs (9 atoms, 5×5×5 k-mesh): 6 to 22 s each on 4 vCPUs, summing to 79 s.", "Together these used 13 vCPU-minutes."]}}